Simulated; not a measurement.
{"material": "amorphous SiO₂", "defect": "Ni in place of Si", "method": "These results are calculated by density functional theory, in the hybrid HSE06 unless a key names another functional. The film is modelled by 6 periodic cells, with no surface, which were chosen from 12 for a low energy, a wide gap and few dangling bonds. First the learned potential PET-MAD-S 1.6 quenched them from the melt at about 80 K/ps, with springs to keep hot anions from pairing. r²SCAN then aged each by keeping whichever of over 100 local disturbances lowered it, and r²SCAN+rVV10 relaxed it to zero stress. Plain r²SCAN then relaxed its atoms once more. Each site is a random Si atom of a cell. The film only relaxes about the defect, and isn't melted or annealed with it, so an impurity that was there during growth may be bonded otherwise. Our plane-wave PAW DFT code relaxed each charge at fixed volume and spin, first in r²SCAN (500 eV) from distorted starts and from the neighbouring charges' structures, and then in HSE06 (450 eV) from the best of those, at the k-point (¼, ¼, ¼), with Γ too for the band edges. Spin–orbit coupling and zero-point motion are left out. Charged cells have Kumagai and Oba's correction, and vertical levels that of Gake et al., both in our own code, with the film's dielectric constants from perturbation theory in r²SCAN, at Γ in one to three of its cells.", "known_error": "In our tests, mostly on vacancies, H and main-group guests in oxides and nitrides, a site's thermodynamic level in HSE06 moved by 0.05 eV in VASP at the same structures (root mean square), by 0.2 in a cell four times as large, and by 0.2 with 60% more starts, which moved a mean of six sites by 0.1. Most hardly moved, and a few by 1 eV or more. Those starts moved HSE06's vertical levels by 0.4 eV, and formation energies in both HSE06 and r²SCAN by 0.2, apart from two sites in Si₃N₄. Where we compared them, HSE06's gaps of such cells lay from about 1.5 eV under measured ones (SiO₂ and AlN) to about 1 over (Nb₂O₅), so whether a level near an edge is in a real film's gap isn't settled.", "check_against_measurements": "In HSE06, eleven vertical levels in amorphous oxides were 0.9 eV from measured absorption, photoemission and detrapping energies (root mean square), which misses our bar of 0.6, though an absorption also has the attraction that these leave out. The error in a change was 1.2 eV, against 2.1 for predicting none. HSE06's thermodynamic levels in two silicate glasses failed against redox potentials in melts: under 80% of pairs were in order, and changes were worse than predicting none. A melt compensates each charge and these cells don't, and the errors follow the defect's charge, by about 1 eV for each unit.", "warnings": ["Some of these results are doubtful; see the notes after them."], "definitions": "A level is the Fermi level at which two relaxed charges are equal in energy, whatever barrier lies between them. A vertical level keeps the atoms of its first charge, and has no attraction between electron and hole. Each method's edges are its own highest filled and lowest empty levels of the same cell with nothing added. They can be tail states, and they and the film's own traps can lie on the miscoordinated atoms that a fast quench leaves. U is the level at which a charge gains an electron less that at which it loses one. It is given only at sites where every carrier is on or beside the defect, and the spin on the Ni changes in both steps with no bond between anions made or broken, so its mean needn't be the difference of the mean levels. A carrier counts as spread if under about half of it lies in a sphere of 15 atoms' volume. So small a cell can't hold a shallow, hydrogen-like state. A state with no unpaired electron is spin-restricted. Each method has its own state of each charge, which is the lowest that it found, except that one with a spread carrier has to be 0.7 eV lower to count, and one with a carrier trapped elsewhere 0.5 eV. Charges that weren't tried can be lower, as the film itself can trap further carriers. A bond is any contact within 0.45 Å of the covalent radii's sum that no third atom bridges at over 80°. Formation energies have the Fermi level at the method's own valence edge, and exchange atoms with fcc Ni and Si. They leave out what the glass itself gained, where undoing the defect shows a gain. If the Ni held all the change, its formal valence would be the charge plus 4. An atom's spin or share is that in its Voronoi cell.", "charges_tried": ["+1", "0", "−1", "−2"], "charges_left_out_as_too_large_for_the_cell": ["−3"], "site": "5 of 6", "place_angstrom": [8.91, 2.57, 6.63], "bonds_of_the_Si_that_was_there_in_r2scan": "O at 1.59, O at 1.60, O at 1.63, O at 1.63 Å", "the_host_cells_atoms_by_number_of_bonds_in_r2scan": {"O": {"2": 72}, "Si": {"4": 36}}, "structure_before_relaxing_made_from_the_r2scan_host": {"lattice_angstrom": [[11.877, -0.06, -0.297], [-0.068, 11.385, -0.465], [-0.317, -0.476, 11.243]], "positions_angstrom": {"O1": [5.76, 6.25, 10.24], "O2": [6.48, -0.36, 7.38], "O3": [9.84, 4.15, 0.96], "O4": [4.8, 6.81, 7.69], "O5": [5.25, 3.54, -0.12], "O6": [11.4, 9.49, 7.95], "O7": [1.22, 1.02, 10.57], "O8": [0.94, 4.47, 8.99], "O9": [3.06, 2.71, 9.34], "O10": [4.76, 6.53, 3.7], "O11": [6.75, 5.13, 1.15], "O12": [8.39, 1.08, 6.36], "O13": [3.46, 5.29, 9.33], "O14": [11.2, 0.19, 5.59], "O15": [4.84, 10.05, 8.8], "O16": [8.43, 9.53, -0.23], "O17": [0.31, 7.93, 6.27], "O18": [10.52, 5.15, 7.31], "O19": [1.69, 4.62, 3.09], "O20": [1.73, 10.85, 5.32], "O21": [11.64, 9.66, 3.37], "O22": [7.74, 4.56, 10.16], "O23": [7.79, 10.16, 4.8], "O24": [3.38, 1.71, 6.04], "O25": [1.14, 8.69, 1.66], "O26": [3.09, -0.08, 7.99], "O27": [7.16, 10.96, 9.42], "O28": [11.54, 10.78, 1.01], "O29": [11.13, 3.67, 3.34], "O30": [5.88, 9.14, 3.41], "O31": [1.48, 3.14, 5.09], "O32": [8.21, 7.13, 0.59], "O33": [2.55, 6.49, 1.58], "O34": [5.38, 1.32, 9.15], "O35": [4.0, 4.14, 4.92], "O36": [0.9, 0.68, 3.74], "O37": [10.39, 8.42, 1.27], "O38": [9.08, 2.22, 2.79], "O39": [0.43, 2.06, 1.6], "O40": [10.5, 5.2, 9.89], "O41": [5.85, 4.47, 8.34], "O42": [8.43, 3.48, 5.41], "O43": [0.14, 6.98, 8.76], "O44": [8.76, 6.06, 5.4], "O45": [2.18, 11.55, 1.0], "O46": [9.72, 10.61, 9.69], "O47": [0.37, 5.49, 5.24], "O48": [2.37, 10.06, 9.78], "O49": [11.27, 2.87, 10.47], "O50": [2.61, 6.65, 6.09], "O51": [4.87, 4.12, 2.52], "O52": [2.78, 4.05, 7.15], "O53": [8.74, 4.79, 3.16], "O54": [9.83, 7.63, 7.18], "O55": [2.08, 3.88, 0.6], "O56": [8.58, 0.67, 0.89], "O57": [3.46, 8.61, 2.96], "O58": [8.94, 10.24, 7.17], "O59": [8.21, 9.15, 2.38], "O60": [2.93, 8.65, 7.65], "O61": [7.23, 0.16, 3.11], "O62": [4.5, 8.36, 5.51], "O63": [6.49, 4.88, 4.53], "O64": [12.04, 5.45, 0.88], "O65": [10.86, 0.6, 8.24], "O66": [10.53, 2.55, 6.63], "O67": [8.22, 3.13, 7.99], "O68": [8.02, 5.79, 7.86], "O69": [1.38, 7.4, 3.87], "O70": [1.12, 1.52, 7.31], "O71": [4.06, 1.26, -0.15], "O72": [6.72, 2.42, 1.75], "Si73": [2.38, 0.64, 6.76], "Si74": [1.17, 6.89, 5.38], "Si75": [8.08, 4.83, 4.62], "Si76": [5.0, 4.93, 3.92], "Si77": [0.38, 11.02, 4.43], "Si78": [1.68, 5.13, 1.58], "Si79": [2.34, -0.01, 11.17], "Si80": [4.96, 5.73, 8.9], "Si81": [11.41, 1.22, 6.86], "Si82": [0.97, 2.71, 0.21], "Si83": [2.16, 7.78, 2.51], "Si84": [0.64, 4.23, 4.26], "Si85": [2.52, 4.12, 8.73], "Si86": [3.27, 9.99, 8.44], "Si87": [7.87, 1.35, 2.16], "Si88": [11.62, 9.34, 1.76], "Si89": [11.41, 7.98, 7.39], "Si90": [5.91, 3.77, 1.33], "Si91": [10.19, 10.55, 8.15], "Si92": [8.62, 11.03, -0.79], "Si93": [7.47, 4.44, 8.57], "Si94": [5.99, -0.18, 8.91], "Si95": [4.7, 8.15, 3.91], "Si96": [9.28, 6.15, 6.92], "Si97": [3.75, 7.59, 6.74], "Si98": [-0.37, 5.43, 8.9], "Si99": [9.73, 3.69, 2.53], "Si100": [0.83, 0.6, 2.14], "Si101": [4.27, 1.99, 10.14], "Si102": [7.25, 6.03, -0.09], "Si103": [7.87, 10.96, 6.2], "Si104": [8.8, 8.56, 1.0], "Si105": [10.65, 4.21, 11.17], "Si106": [7.23, 10.04, 3.3], "Si107": [2.95, 3.27, 5.77], "Ni108": [8.91, 2.57, 6.63]}}, "gap_in_hse06_ev": 7.45, "gap_in_r2scan_ev": 6.3, "levels": [{"charges": "+1/0", "above_valence_edge_in_hse06_ev": 0.55, "below_conduction_edge_in_hse06_ev": 6.9, "above_valence_edge_in_r2scan_ev": -0.04, "notes_on_hse06": ["Here the spin changes on the atoms beside the Ni, and hardly on the Ni itself."]}, {"charges": "0/−1", "above_valence_edge_in_hse06_ev": 1.95, "below_conduction_edge_in_hse06_ev": 5.5, "above_valence_edge_in_r2scan_ev": 1.65, "notes_on_hse06": ["Here the spin changes on the atoms beside the Ni, and hardly on the Ni itself."]}, {"charges": "−1/−2", "above_valence_edge_in_hse06_ev": 5.28, "below_conduction_edge_in_hse06_ev": 2.17, "above_valence_edge_in_r2scan_ev": 4.72}], "vertical_levels": [{"from_charge": "+1", "to_charge": "0", "above_valence_edge_in_hse06_ev": 1.54, "below_conduction_edge_in_hse06_ev": 5.91}, {"from_charge": "0", "to_charge": "+1", "above_valence_edge_in_hse06_ev": -0.24, "below_conduction_edge_in_hse06_ev": 7.69, "notes_on_hse06": ["Here it lies within the valence band."]}, {"from_charge": "0", "to_charge": "−1", "above_valence_edge_in_hse06_ev": 2.97, "below_conduction_edge_in_hse06_ev": 4.48}, {"from_charge": "−1", "to_charge": "0", "above_valence_edge_in_hse06_ev": 1.08, "below_conduction_edge_in_hse06_ev": 6.37}, {"from_charge": "−1", "to_charge": "−2", "above_valence_edge_in_hse06_ev": 6.52, "below_conduction_edge_in_hse06_ev": 0.93}, {"from_charge": "−2", "to_charge": "−1", "above_valence_edge_in_hse06_ev": 4.1, "below_conduction_edge_in_hse06_ev": 3.35}], "states_in_hse06": [{"charge": "+1", "unpaired_electrons": 5, "carriers": "on or beside the defect", "lowest_of_the_charges_tried_at_fermi_levels": "below 0.55 eV", "formation_energy_in_r2scan_ev": 9.21, "correction_included_in_hse06_ev": 0.47, "bonds_of_the_added_Ni": "O at 1.77, O at 1.78, O at 1.86, O at 1.89 Å", "atoms_with_most_spin": [{"atom": "Ni108", "spin": 2.1}, {"atom": "O12", "spin": 0.89, "from_the_added_atom_angstrom": 1.9, "bonds": "Si at 1.68, Ni at 1.89 Å"}, {"atom": "O42", "spin": 0.87, "from_the_added_atom_angstrom": 1.9, "bonds": "Si at 1.68, Ni at 1.86 Å"}, {"atom": "O66", "spin": 0.51, "from_the_added_atom_angstrom": 1.8, "bonds": "Si at 1.64, Ni at 1.78 Å"}], "other_minima": [{"uncorrected_energy_over_this_in_hse06_ev": 0.14, "unpaired_electrons": 3}, {"uncorrected_energy_over_this_in_hse06_ev": 0.22, "unpaired_electrons": 3}, {"uncorrected_energy_over_this_in_hse06_ev": 0.45, "unpaired_electrons": 1}], "unpaired_electrons_tried_in_either_method": [1, 3, 5], "starts": {"HSE06": 9, "r²SCAN": 20}, "largest_force_ev_per_angstrom": 0.033, "relaxed_positions_of_atoms_that_moved_over_0.15_angstrom": {"O1": [5.6, 6.34, 10.34], "O18": [10.4, 5.07, 7.36], "O22": [7.68, 4.77, 10.23], "O26": [3.27, -0.09, 7.88], "O32": [8.04, 7.26, 0.71], "O41": [5.74, 4.54, 8.47], "O59": [8.26, 9.31, 2.37], "O66": [10.8, 2.55, 6.37], "O67": [8.01, 3.13, 8.22], "O70": [1.23, 1.39, 7.31], "Si73": [2.5, 0.6, 6.67], "Si80": [4.84, 5.81, 8.98], "Si81": [11.54, 1.14, 6.76], "Si93": [7.34, 4.53, 8.68], "Si102": [7.13, 6.16, 0.0], "Ni108": [9.11, 2.74, 6.89]}}, {"charge": "0", "unpaired_electrons": 4, "carriers": "on or beside the defect", "lowest_of_the_charges_tried_at_fermi_levels": "above 0.55 eV and below 1.95 eV", "formation_energy_in_r2scan_ev": 9.17, "bonds_of_the_added_Ni": "O at 1.76, O at 1.79, O at 1.79, O at 1.82 Å", "atoms_with_most_spin": [{"atom": "Ni108", "spin": 2.19}, {"atom": "O12", "spin": 0.74, "from_the_added_atom_angstrom": 1.8, "bonds": "Si at 1.65, Ni at 1.82 Å"}, {"atom": "O42", "spin": 0.42, "from_the_added_atom_angstrom": 1.8, "bonds": "Si at 1.61, Ni at 1.76 Å"}, {"atom": "O66", "spin": 0.25, "from_the_added_atom_angstrom": 1.8, "bonds": "Si at 1.59, Ni at 1.79 Å"}], "other_minima": [{"uncorrected_energy_over_this_in_hse06_ev": 0.2, "unpaired_electrons": 2}], "unpaired_electrons_tried_in_either_method": [0, 2, 4], "starts": {"HSE06": 4, "r²SCAN": 13}, "largest_force_ev_per_angstrom": 0.027, "relaxed_positions_of_atoms_that_moved_over_0.15_angstrom": {"O26": [3.25, -0.11, 7.89], "O32": [8.1, 7.21, 0.66], "O42": [8.25, 3.37, 5.29], "O66": [10.79, 2.58, 6.47], "O67": [8.13, 3.09, 8.2], "O70": [1.22, 1.4, 7.31], "Ni108": [9.01, 2.65, 6.7]}}, {"charge": "−1", "unpaired_electrons": 3, "carriers": "on or beside the defect", "lowest_of_the_charges_tried_at_fermi_levels": "above 1.95 eV and below 5.28 eV", "formation_energy_in_r2scan_ev": 10.82, "correction_included_in_hse06_ev": 0.38, "bonds_of_the_added_Ni": "O at 1.79, O at 1.79, O at 1.82, O at 1.82 Å", "atoms_with_most_spin": [{"atom": "Ni108", "spin": 2.2}, {"atom": "O66", "spin": 0.19, "from_the_added_atom_angstrom": 1.8, "bonds": "Si at 1.58, Ni at 1.82 Å"}, {"atom": "O12", "spin": 0.18, "from_the_added_atom_angstrom": 1.8, "bonds": "Si at 1.57, Ni at 1.79 Å"}, {"atom": "O42", "spin": 0.18, "from_the_added_atom_angstrom": 1.8, "bonds": "Si at 1.57, Ni at 1.79 Å"}], "unpaired_electrons_tried_in_either_method": [1, 3], "starts": {"HSE06": 1, "r²SCAN": 15}, "largest_force_ev_per_angstrom": 0.028, "relaxed_positions_of_atoms_that_moved_over_0.15_angstrom": {"O10": [4.59, 6.55, 3.61], "O12": [8.53, 0.91, 6.1], "O23": [7.65, 10.0, 4.84], "O26": [3.21, -0.09, 7.9], "O42": [8.08, 3.47, 5.38], "O63": [6.47, 5.2, 4.45], "O66": [10.76, 2.6, 6.44], "O67": [8.15, 3.03, 8.22]}}, {"charge": "−2", "unpaired_electrons": 2, "carriers": "on or beside the defect", "lowest_of_the_charges_tried_at_fermi_levels": "above 5.28 eV", "formation_energy_in_r2scan_ev": 15.54, "correction_included_in_hse06_ev": 1.61, "bonds_of_the_added_Ni": "O at 1.89, O at 1.90, O at 1.93, O at 1.95 Å", "atoms_with_most_spin": [{"atom": "Ni108", "spin": 1.78}], "unpaired_electrons_tried_in_either_method": [0, 2], "starts": {"HSE06": 1, "r²SCAN": 14}, "largest_force_ev_per_angstrom": 0.027, "relaxed_positions_of_atoms_that_moved_over_0.15_angstrom": {"O1": [5.61, 6.36, 10.29], "O2": [6.58, -0.2, 7.39], "O10": [4.58, 6.56, 3.57], "O12": [8.67, 0.93, 6.07], "O14": [11.4, 0.04, 5.54], "O16": [8.58, 9.6, -0.29], "O20": [1.96, 10.78, 5.16], "O21": [11.76, 9.57, 3.32], "O22": [7.69, 4.77, 10.23], "O23": [7.61, 10.05, 4.84], "O24": [3.51, 1.71, 5.94], "O25": [1.09, 8.56, 1.59], "O26": [3.36, -0.11, 7.81], "O30": [5.83, 9.13, 3.25], "O32": [8.01, 7.3, 0.66], "O36": [1.02, 0.57, 3.64], "O42": [8.07, 3.56, 5.52], "O45": [2.17, 11.45, 0.85], "O46": [9.76, 10.8, 9.62], "O48": [2.44, 10.14, 9.62], "O59": [8.23, 9.32, 2.35], "O63": [6.49, 5.25, 4.4], "O65": [10.91, 0.63, 8.06], "O66": [10.99, 2.62, 6.27], "O67": [8.06, 2.99, 8.35], "O70": [1.28, 1.33, 7.26], "Si73": [2.54, 0.58, 6.62], "Si77": [0.54, 10.93, 4.35], "Si81": [11.54, 1.22, 6.67], "Si86": [3.43, 10.03, 8.34], "Si102": [7.13, 6.16, -0.05], "Ni108": [9.12, 2.63, 6.78]}}], "notes_on_the_results": {"warnings": ["HSE06 often shares a hole between two O in silica, as at five of our six sites of Al there, where spin resonance finds it on one."]}}